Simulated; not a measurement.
{"formula": "Rh4Ga3Si", "space_group": "I4/mmm", "property": "electric field gradients and quadrupole couplings", "method": {"name": "r²SCAN", "program": "dft", "known_error": "In our tests on 74 crystals, 83 quadrupole couplings of various elements lay typically 10% from the measured ones, and within 25% four times in five, though small ones can be far off."}, "notes": ["The gradients are for atoms at rest. Vzz is the tensor's principal value of largest size. A coupling is the size of eQVzz/h, for the isotope's tabulated quadrupole moment Q (Stone, IAEA, INDC(NDS)-0833, 2021). A site's number counts its element's sites in the structure's order."], "caution": "Some of these results are doubtful; see the notes after them.", "values": {"sites": {"Rh": {"Vzz_1e21_V_per_m2": 2.82, "asymmetry": 0.48}, "Ga1": {"Vzz_1e21_V_per_m2": -2.88, "asymmetry": 0.0, "Vzz_axis": "along c", "isotope": "69Ga", "quadrupole_coupling_size_MHz": 11.9, "highest_NQR_line_MHz": 5.96}, "Ga2": {"Vzz_1e21_V_per_m2": -3.08, "asymmetry": 0.0, "Vzz_axis": "along c", "isotope": "69Ga", "quadrupole_coupling_size_MHz": 12.7, "highest_NQR_line_MHz": 6.37}, "Si": {"Vzz_1e21_V_per_m2": -0.86, "asymmetry": 0.0}}}, "structure": {"cell": {"a": 4.076, "c": 12.895}, "sites": [["Rh", "8g", 0, 0.5, 0.1181], ["Ga", "2a", 0, 0, 0], ["Ga", "4e", 0, 0, 0.2485], ["Si", "2b", 0, 0, 0.5]], "relaxed_in": "r²SCAN", "starting_structure": "a calculated one from the Alexandria database"}, "ground_state": {"method": "r²SCAN", "program": "dft", "energy_above_hull_meV_per_atom": 63, "magnetic_order": "none"}, "notes_on_the_results": {"notes": ["By Löwdin's projections, Ga1's p orbital along the axis of Vzz holds 0.78 electrons, and the two across it 0.72 each on average; Ga2's p orbital along the axis of Vzz holds 0.77 electrons, and the two across it 0.70 each on average. These counts move charge from anions to cations, so they compare only between sites with like neighbours, and to about 0.03 electron. In our tests an imbalance of under 0.2 electron followed the gradient poorly.", "At Rh and Si, a coarser mesh of k-points may change the gradient by up to a quarter, or by 0.04 × 10²¹ V/m² where it is small."]}, "run_times": {"this_property": ["r²SCAN single point with electric field gradients (8 atoms, 4,000 k-points): 21 s on 16 vCPUs (Intel Xeon).", "r²SCAN single point with electric field gradients (8 atoms, 1,728 k-points): 41 s on 4 vCPUs (Intel Xeon).", "r²SCAN single point (8 atoms, 800 k-points): 38 s on 4 vCPUs (Intel Xeon).", "Together these used 11 vCPU-minutes."]}}